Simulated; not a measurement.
{"formula": "Rb6O(PO4)Cl", "space_group": "F-43m", "property": "effective masses", "method": {"name": "r²SCAN without spin–orbit coupling or phonons, as the bare bands' conductivity masses, averaged over each edge's carriers at 300 K", "program": "The DFT code and BoltzTraP2 26.3.1", "known_error": "We have no test on bands as narrow as its holes', whose masses depend strongly on the functional, and whose real carriers often hop as small polarons, while in our tests the electrons' masses of 12 semiconductors were 8% off HSE06's."}, "notes": ["The distance to the next band is the least at one k-point, among the states within 0.1 eV of the edge.", "The remaining notes are on the crystal's structure and ground state.", "The gap in r²SCAN is typically 20 to 30% too narrow, by our tests."], "structure": {"cell": {"a": 10.954}, "sites": [["Rb", "24f", 0.2417, 0, 0], ["P", "4c", 0.25, 0.25, 0.25], ["O", "4a", 0, 0, 0], ["O", "16e", 0.3319, 0.3319, 0.3319], ["Cl", "4d", 0.75, 0.75, 0.75]], "relaxed_in": "r²SCAN", "starting_structure": "a calculated one from the Open Quantum Materials Database"}, "values": {"electron_mass_mₑ": 0.48, "electron_density_of_states_mass_mₑ": 0.47, "effective_density_of_conduction_states_at_300_K_per_cm3": 8.1e+18, "conduction_bottom_at": "Γ", "distance_to_the_next_conduction_band_eV": 1.63, "hole_mass_mₑ": 24, "hole_density_of_states_mass_mₑ": 37, "effective_density_of_valence_states_at_300_K_per_cm3": 5.7e+21, "valence_top_at": "L", "distance_to_the_next_valence_band_eV": 0.0}, "ground_state": {"method": "r²SCAN", "program": "dft", "energy_above_hull_meV_per_atom": 65, "magnetic_order": "none"}, "notes_on_the_results": {"notes": ["Two bands meet at the valence top, to within 5 meV."]}, "run_times": {"this_property": ["r²SCAN single point with band energies, 3 runs (13 atoms, 3×3×3 k-mesh): from 11 s (bands at 1 k-point) to 26 s (bands at 29 k-points) on 4 vCPUs (Intel Xeon), summing to 54 s.", "r²SCAN single point with band energies, 3 runs (13 atoms, 3×3×3 k-mesh): from 16 s (bands at 88 k-points) to 53 s (bands at 320 k-points) on 16 vCPUs (Intel Xeon), summing to 96 s.", "BoltzTraP2, band interpolation and Boltzmann transport (13 atoms, 4 bands, 93 irreducible k-points): 3 s on 4 vCPUs (Intel Xeon).", "Together these used 29 vCPU-minutes."]}}